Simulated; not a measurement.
{"formula": "Ni2Si", "space_group": "Pnma", "property": "relaxed structure and ground state", "method": {"name": "HSEsol", "program": "dft", "in_general": "The crystal is relaxed with density functional theory in a plane-wave PAW code, using HSEsol, a hybrid of PBEsol with a quarter of exact exchange at short range, with spin. DFT starts from a learned potential's guess (PET-MAD or PET-OMat) where that lies near the starting structure, and from the starting structure too where the guess goes far. A few collinear magnetic orders are tried wherever a moment survives, and the relaxation keeps the starting symmetry unless such an order lowers it. All this is at 0 K, for perfectly ordered crystals, without zero-point energy, spin–orbit coupling, a Hubbard U or long-range dispersion forces. Here r²SCAN relaxes each crystal first and searches its magnetic orders. HSEsol then relaxes it again on a coarser k-mesh, and its energy is corrected to the usual mesh by the change that r²SCAN shows between the two. In HSE06, where we tested it, that leaves an error of about 2 meV per atom in an insulator, and up to 20 in a metal. Where both functionals give a crystal no moments and a gap of over 0.15 eV, and r²SCAN shows that the coarser mesh displaces its structure, that is corrected in the same way.", "caveats": ["Elemental Ni's magnetic order and energy are in doubt, since its d orbitals have several states. In our tests in HSE06, a ferromagnet of lower symmetry lay 0.05 eV per atom below the cubic one that was compared.", "HSEsol keeps HSE06's screening length, which HSE06's authors chose partly by its agreement with 13 solids' measured band gaps."]}, "notes": ["HSEsol began from r²SCAN's result, and ran on a coarser k-mesh. Its energy is corrected to the usual mesh by the change that r²SCAN shows between the two, which in a metal leaves it uncertain by 5 to 20 meV per atom.", "Elemental Ni's magnetic order and energy are in doubt, since its d orbitals have several states. In our tests in HSE06, a ferromagnet of lower symmetry lay 0.05 eV per atom below the cubic one that was compared."], "values": {"volume_Å3_per_atom": 10.41, "density_g_per_cm3": 7.73, "formation_energy_eV_per_atom": -0.646, "band_gap_eV": 0.0, "magnetic_order": "none"}, "structure": {"cell": {"a": 5.015, "b": 3.619, "c": 6.886}, "sites": [["Ni", "4c", 0.0406, 0.25, 0.1984], ["Ni", "4c", 0.1644, 0.25, 0.5615], ["Si", "4c", 0.2192, 0.25, 0.8842]], "relaxed_in": "HSEsol", "starting_structure": "a measured one from the Crystallography Open Database", "before_relaxation": {"space_group": "Pnma", "cell": {"a": 4.99, "b": 3.72, "c": 7.06}, "sites": [["Ni", "4c", 0.042, 0.25, 0.203], ["Ni", "4c", 0.175, 0.25, 0.563], ["Si", "4c", 0.237, 0.25, 0.886]]}}, "measured": ["Measured at an unlisted temperature: a = 4.990 Å, b = 3.720 Å and c = 7.060 Å (Toman, Acta Crystallographica 5, 329, 1952; COD 2310985). The relaxed volume is 4.6% smaller. In the measured cell, the relaxed fractional coordinates put every atom within 0.09 Å of its measured place."], "notes_on_the_results": {"notes": ["Relaxed Ni₂Si: space group Pnma, 12 atoms in the primitive cell, 10.41 Å³ per atom, 7.73 g/cm³", "Neighbours: Ni1 has 5 Si (2 at 2.30, 1 at 2.34 and 2 at 2.52 Å) and 8 Ni at 2.52 to 2.66 Å. Ni2 has 5 Si (1 at 2.24, 3 at 2.26 and 1 at 2.81 Å) and 8 Ni at 2.52 to 2.66 Å. Si has 10 Ni at 2.24 to 2.81 Å. The shortest Si–Si distance is 3.12 Å.", "Formation energy: −0.646 eV per atom, from ferromagnetic fcc Ni (space group Fm-3m) and Si (space group Fd-3m).", "Magnetism: no moments. No lower state with moments came from a search in r²SCAN, or from a start with high spins in HSEsol.", "r²SCAN had relaxed the crystal to 10.65 Å³ per atom.", "Band gap (HSEsol): none, so it is a metal."]}, "run_times": {"this_calculation": ["r²SCAN single point, 7 runs (12 atoms): from 8 s (240 k-points, light settings) to 64 s (240 k-points, spin-polarised, light settings) on 4 vCPUs, summing to 3.8 min.", "r²SCAN relaxation (12 atoms, 288 k-points, 6 steps): 31 s on 16 vCPUs (AMD EPYC).", "HSEsol single point, 3 runs (12 atoms, 108 k-points): from 45 s to 4.5 min (spin-polarised) on 16 vCPUs, summing to 8.1 min.", "HSEsol relaxation (12 atoms, 108 k-points, 8 steps): 4.5 min on 16 vCPUs (AMD EPYC).", "Together these used 3.7 vCPU-hours."]}}